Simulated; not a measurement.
{"formula": "BaZn(BO3)F", "space_group": "P-6", "property": "self-trapping of a carrier as a small polaron", "of": {"carrier": "electron"}, "method": {"name": "r²SCAN supercell at one k-point, searched from several distortions in PBEsol, with the carrier's self-interaction avoided by taking its energy from an orbital of the distorted, neutral cell and its forces from a run with a twentieth of it", "program": "VASP 6.6.1, with our DFT code for the permittivities", "known_error": "In 34 cases in oxides and halides, of which only three were free holes, it agreed with measurement on whether a carrier traps itself."}, "notes": ["A starting distortion around a single atom was calculated for Ba, and for no other element.", "Only a few of the crystal's bonds and sites were distorted, so a trap elsewhere isn't ruled out.", "The remaining notes are on the crystal's structure and ground state.", "The gap in r²SCAN is typically 20 to 30% too narrow, by our tests."], "values": {"trapping_energy_eV": 0.0}, "structure": {"cell": {"a": 5.062, "c": 4.294}, "sites": [["Ba", "1a", 0, 0, 0], ["Zn", "1d", "1/3", "2/3", 0.5], ["B", "1f", "2/3", "1/3", 0.5], ["O", "3k", 0.3837, 0.074, 0.5], ["F", "1c", "1/3", "2/3", 0]], "relaxed_in": "r²SCAN", "starting_structure": "a measured one from the Crystallography Open Database"}, "ground_state": {"method": "r²SCAN", "program": "our DFT code", "energy_above_hull_meV_per_atom": 8, "magnetic_order": "none"}, "notes_on_the_results": {"notes": ["The supercell has 56 atoms, and its images lie 10.0 Å apart. In that cell, at one mean-value k-point, away from Γ, VASP relaxed two starting distortions with PBEsol, in which none bound the electron, and then the likeliest of them with r²SCAN. In r²SCAN, at that k-point, the undistorted cell's lowest empty orbital is 36% on O, 32% on Ba, 22% on Zn and 10% on F, counting only what lies within spheres about the atoms, which would miss much of it if it is s-like.", "No self-trapped electron was found. From the likeliest starting structure it spread too far to count as localised in both functionals, even when the forces that it exerts on the atoms were artificially increased. So the trapping energy is given as 0. A large polaron, wider than the cell, isn't ruled out."]}, "run_times": {"this_property": ["Our DFT code, r²SCAN single point (7 atoms, 150 k-points): 5 s on 4 vCPUs (Intel Xeon 6975P-C).", "Our DFT code, r²SCAN DFPT Γ-point phonons, permittivity and Born charges with their ground state (7 atoms, 150 k-points, further k-points of its own for the field's response): 10 s on 16 vCPUs (AMD EPYC)."]}}